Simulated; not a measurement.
{"formula": "CdCr2S4", "space_group": "Fd-3m", "property": "band gap", "method": {"name": "HSE06, without phonons or spin–orbit coupling", "program": "dft", "known_error": "In our tests on 44 magnetic insulators of 3d metals, HSE06 missed the measured gap, mostly an edge of absorption, by 0.7 eV on average, and was usually too wide."}, "notes": ["The least direct gap is taken within one spin.", "HSE06 can open a false gap in a magnetic chalcogenide, pnictide or intermetallic compound of V, Cr, Fe, Co or Ni that is really a metal, or make a real gap far too wide: in one of our tests three times the measured one.", "The remaining notes are on the crystal's structure and ground state.", "r²SCAN can choose the wrong magnetic order, or give one to a crystal that really has none."], "caution": "The crystal's structure or ground state is in some doubt; see the notes after the results.", "structure": {"origin_choice": 2, "cell": {"a": 10.284}, "sites": [["Cd", "8a", 0.125, 0.125, 0.125], ["Cr", "16d", 0.5, 0.5, 0.5], ["S", "32e", 0.2652, 0.2652, 0.2652]], "relaxed_in": "r²SCAN", "starting_structure": "a measured one from the Crystallography Open Database"}, "values": {"band_gap_eV": 1.98, "gap_type": "between opposite spins", "valence_top_at": "Γ", "conduction_bottom_at": "Γ", "least_direct_gap_eV": 2.14, "least_direct_gap_at": "Γ"}, "measured": ["Measured: optical gap 1.6 eV (spinel, 300 K, approximate).", "Measured: optical gap 1.57 eV (spinel, optical measurements).", "Measured: optical gap 1.57 eV (optical absorption edge at room temperature)."], "ground_state": {"method": "r²SCAN", "program": "dft", "energy_above_hull_meV_per_atom": 0, "band_gap_eV": 1.31, "magnetic_order": "ferromagnetic"}, "notes_on_the_results": {"notes": ["The valence top is in the majority spin, and the conduction bottom in the other.", "The remaining notes are on the crystal's structure and ground state.", "The gap depends on the magnetic order: on the k-points of the final runs in r²SCAN, an order with opposed spins at +12.9 meV per Cr has a gap about 0.5 eV wider than the given order's."]}, "run_times": {"this_property": ["HSE06 single point with band energies (14 atoms, 3×3×3 k-mesh, bands at 5 k-points, spin-polarised): 31 s on 16 vCPUs (AMD EPYC)."]}}